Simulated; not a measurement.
{"formula": "Ag2VCl6", "space_group": "P2_1/c", "property": "a calculation that gave no result", "of": {"calculation": "magnetocrystalline anisotropy", "settings": {"functional": "r2SCAN", "self-consistent": false}}, "method": {"name": "magnetocrystalline anisotropy, for the crystal as relaxed in r²SCAN+U+rVV10 (U = 1 eV on V)", "program": "dft"}, "notes": ["The remaining notes are on the crystal's structure and ground state.", "In our tests on five chlorides and bromides, the gap in r²SCAN with a U was up to 1.5 eV too narrow.", "r²SCAN+U+rVV10 can choose the wrong magnetic order, or give one to a crystal that really has none.", "A U can give moments to a compound with one d electron that really has none, as it does the metal SrVO₃, and VO₂, whose ions really pair."], "caution": "The crystal's structure or ground state is in some doubt; see the notes after the results.", "structure": {"cell": {"a": 6.294, "b": 6.56, "c": 11.347, "beta": 124.69}, "sites": [["Ag", "4e", 0.2173, 0.0773, 0.747], ["V", "2a", 0, 0, 0], ["Cl", "4e", 0.1141, 0.203, 0.4423], ["Cl", "4e", 0.2388, 0.6852, 0.4371], ["Cl", "4e", 0.3617, 0.0325, 0.2362]], "relaxed_in": "r²SCAN+U+rVV10 (U = 1 eV on V)", "starting_structure": "a calculated one from the Alexandria database"}, "ground_state": {"method": "r²SCAN+U+rVV10", "program": "dft", "energy_above_hull_meV_per_atom": 22, "magnetic_order": "ferromagnetic"}, "notes_on_the_results": {"notes": ["The anisotropy is not settled, since second variation comes out unstable, and self-consistent runs alone aren't made for an order of so low a symmetry. The finest k-mesh has 40 points, with a smearing of 0.05 eV. An unstable response may be the method's fault, or the calculated collinear order may be no minimum.", "The remaining notes are on the crystal's structure and ground state.", "The crystal's relaxation moved far from the starting structure."]}, "run_times": {"this_calculation": ["r²SCAN single point with force-theorem magnetic anisotropy, stopped by an error, 3 runs (18 atoms, 40 k-points, spin-polarised): 70 s to 2.0 min each on 16 vCPUs (Intel Xeon), summing to 4.7 min.", "r²SCAN single point (18 atoms, 40 k-points, spin-polarised): 44 s on 16 vCPUs (Intel Xeon).", "pymatgen, Ewald sums of magnetic dipoles: 1 s on 4 vCPUs (AMD EPYC).", "Together these used 86 vCPU-minutes."]}}